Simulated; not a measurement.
{"property": "core-level binding energies and their shifts (XPS)", "surface": "bare Cu(111)", "species": "SiHMe3 (trimethylsilane), adsorbed whole. 1 of its H is bonded to 1 Cu of the surface.", "structure_from": "r²SCAN+rVV10 in our DFT code relaxed it, after a search with a learned potential. It's the lowest structure found in which the adsorbate stays whole, and its reactions, which may lead lower, weren't searched for. In that functional it lies at -0.68 eV from the clean slab and the free adsorbate.", "series": ["Core levels after adsorption of trimethylsilyl compounds, Me3SiX, on bare Cu(111), changing the group X", "Core levels after adsorption of the methylsilanes on bare Cu(111), changing the number of methyl groups", "Core levels after adsorption of SiHMe3 on the close-packed faces of bare metals, changing the metal", "Core levels after adsorption of SiHMe3 on the metals, nitrides and oxides that meet in selective deposition, changing the surface"], "slab": "The slab was cut from the bulk crystal, with 4 atomic layers. The lowest 2 are held at the bulk's places. Here its cell has 64 Cu, Si, 10 H and 3 C in all, on 0.88 nm², which makes 1.14 of the added species per nm².", "definition": "A binding energy is the energy that takes one electron out of that atom's core shell, with the other electrons relaxed and the nuclei held, as in the main line of an X-ray photoelectron spectrum (XPS). It counts from the Fermi level. For a shift from a gas, the clean face's work function is added. A shift is this line less the other, so that a positive one is a higher binding energy. Its initial-state part is the change in the depth of the shell's Kohn–Sham level without a hole, and its final-state part is the rest, which is negative where the hole is better screened. Satellites, multiplets and vibrations are left out.", "method": "Plane-wave PAW DFT in VASP 6.6.1, in r²SCAN, RPBE and PBEsol, all on that one structure, with a cutoff of 450 eV, real-space projectors, Gaussian smearing of 0.15 eV, a shifted 4×4 mesh, and the Coulomb kernel cut off across the vacuum. The PAW files are Cu, Si_GW, H and C. Each energy is the difference of two self-consistent total energies, with and without the hole (ΔSCF). The hole is spherical and has no spin, and the rest of the core is frozen. The runs have no spin. The electron goes to the Fermi level. Our own classical correction, for a charge and its mirror image with the calculated dipole, takes out the repulsion of the hole's periodic images. Charges are Bader's, from critic2, and count the hole's own. They're only a rough guide to a shift, since a hole makes its atom's basin swell, and the border between two atoms of one element moves easily. So a species' gain of Bader electrons overstates what the hole draws from the slab, most of all where its atom is bonded to the surface. A bond here is a distance within about 0.4 Å of the sum of two covalent radii.", "scale": "The calculation gives only differences, so each functional is made to match one measured line of each element, which no shift depends on: Si 2p3/2 at 107.1 eV in SiH4 gas (our estimate from the 107.3 eV that Ozaki et al., 2016 give for Si 2p, which we take for the doublet's centre); C 1s at 290.84 eV in CH4 gas (as given by Wang and Chong, 2025); Cu 2p3/2 at 932.7 eV from the Fermi level in copper (as given by the X-Ray Data Booklet).", "known_errors": "Our lab check was on faces of metals, clean and with atoms or small molecules. r²SCAN missed 19 measured shifts of the substrate's own top atoms by 0.07 eV on average, or 20% of their mean size (RPBE by 0.06 eV and PBEsol by 0.06 eV), and by 0.1 at most, and had the right sign in 15 of the 15 of 0.2 eV or more. It missed 34 binding energies by 0.20 eV on average, or 0.05% (RPBE by 0.26 eV and PBEsol by 0.27 eV), and by 0.7 at most. In a change of those from one species or surface to another it missed by 0.29 eV, or 23% of the changes' mean size. That met our own marks. It had no case like this one, with such a species on this sort of substrate, so these values' errors may be larger. On the molecules by which we chose the PAW files, r²SCAN's shifts differed on average from those of all-electron PySCF, whose whole core relaxes, by 0.18 eV for Si (7%; 6 molecules; 0.11 eV in the final-state part alone), 0.05 eV for C (1%; 10 molecules; 0.03 eV in the final-state part alone) and 0.09 eV for Cu (16%; 3 molecules; 0.10 eV in the final-state part alone). In tests on Al, Cu or Ru, a line moved by 0.02 eV on average and 0.07 at most with the holes twice as far apart, at the same coverage (6 holes, in PBEsol); by 0.01 eV on average and 0.02 at most with a finer k-mesh (6 holes, in PBEsol); by 0.04 eV on average and 0.14 at most with a cutoff of 600 eV and exact projectors (6 holes, in r²SCAN). At the top of a tall species the holes' distance moved one by 0.11 eV. No thicker slab of a metal was tested. No shift of a surface species from a free molecule was checked against measurements, and such a one also has the error of the face's vacuum level. The lines are for this coverage, and include the field of the species in the other cells. In three PBEsol tests outside metals, a quarter of the coverage moved a line by 0.14 to 0.37 eV, or 14 to 27% of the species' change to the vacuum level. A line also depends on its structure: bonds 0.02 Å shorter moved one molecule's Hf 4f by 0.22 eV.", "substrate": {"about": "Its own lines are of a hole in a supercell of 64 atoms of the bulk crystal, at the slab's calculated lattice. The scales' crystals have lattices of their own, so even a pure metal's line can differ a little from the one that sets its scale.", "binding_energy_eV": {"Cu 2p3/2": {"r²SCAN": 932.8, "RPBE": 932.81, "PBEsol": 932.81}}, "clean_face's_work_function_eV": {"r²SCAN": 4.85, "RPBE": 4.61, "PBEsol": 4.92}, "work_function_with_the_species_in_r²SCAN_eV": 3.9}, "lines": [{"line": "Si 2p3/2", "atom": "Si1", "which_is": "Si in SiHMe3, bonded to H and 3 C", "atoms_like_it_with_itself": 1, "bond_lengths_ang": {"H": [1.55], "C": [1.86, 1.86, 1.86]}, "height_over_the_clean_face's_outermost_heavy_atom_ang": 3.1, "binding_energy_eV": {"r²SCAN": 100.27, "RPBE": 100.28, "PBEsol": 100.19}, "shifts": [{"from": "free SiHMe3's Si bonded to H and 3 C", "eV": {"r²SCAN": -0.85, "RPBE": -1.03, "PBEsol": -0.88}, "initial-state_part_in_r²SCAN_eV": 1.51, "final-state_part_in_r²SCAN_eV": -2.36}], "in_r²SCAN": {"bader_charge_without_and_with_the_hole_e": [2.72, 1.63], "species'_gain_of_bader_electrons_with_the_hole": 0.44, "correction_for_the_hole's_images_already_included_eV": -0.1}}, {"line": "C 1s", "atom": "C2", "which_is": "C in SiHMe3, bonded to 3 H and Si", "atoms_like_it_with_itself": 3, "bond_lengths_ang": {"H": [1.09, 1.09, 1.09], "Si": [1.86]}, "height_over_the_clean_face's_outermost_heavy_atom_ang": 4.1, "doubt": "With a hole in every cell the work function is under 2 eV, so the species probably draws too many electrons. In one such test, putting the holes twice as far apart cut those by 30%, and the line by 0.11 eV.", "binding_energy_eV": {"r²SCAN": 284.6, "RPBE": 284.7, "PBEsol": 284.55}, "shifts": [{"from": "free SiHMe3's C bonded to 3 H and Si", "eV": {"r²SCAN": -0.47, "RPBE": -0.59, "PBEsol": -0.51}, "initial-state_part_in_r²SCAN_eV": 1.09, "final-state_part_in_r²SCAN_eV": -1.56}], "in_r²SCAN": {"bader_charge_without_and_with_the_hole_e": [-0.74, -1.41], "species'_gain_of_bader_electrons_with_the_hole": 0.35, "correction_for_the_hole's_images_already_included_eV": -0.25}}, {"line": "Cu 2p3/2", "atom": "Cu3", "which_is": "surface Cu bonded to H and 9 Cu", "atoms_like_it_with_itself": 1, "bond_lengths_ang": {"H": [1.69], "Cu": "2.52 to 2.54"}, "height_over_the_clean_face's_outermost_heavy_atom_ang": 0.1, "binding_energy_eV": {"r²SCAN": 932.81, "RPBE": 932.81, "PBEsol": 932.82}, "shifts": [{"from": "the substrate's own line", "eV": {"r²SCAN": 0.0, "RPBE": 0.0, "PBEsol": 0.01}, "initial-state_part_in_r²SCAN_eV": 0.01, "final-state_part_in_r²SCAN_eV": -0.01}], "in_r²SCAN": {"bader_charge_without_and_with_the_hole_e": [0.05, 0.55], "correction_for_the_hole's_images_already_included_eV": 0.0}}], "agreement_of_the_functionals": {"shifts_whose_sign_they_agree_on": 2, "shifts_whose_sign_they_disagree_on": 0, "other_shifts_within_0.1_eV_of_zero_in_one_or_more": 1, "their_mean_span": "0.10 eV, or 23% of the shifts' mean size"}, "clean_face's_top_atoms'_binding_energies_in_r²SCAN_eV": ["Cu bonded to 9 Cu, 0.0 Å deep: 932.48", "Cu bonded to 12 Cu, 2.0 Å deep: 932.77"], "structure": {"about": "In Å, with z along the outward normal. The atoms with lines are numbered, and the rest of the species and the slab's nearest atoms follow.", "cell_ang": [[10.07, 0.0, 0.0], [-5.035, 8.721, 0.0], [0.0, 0.0, 22.0]], "atoms": ["Si1 0.00 0.00 0.00", "C2 0.00 -1.60 0.95", "Cu3 0.02 -0.03 -3.07", "H -0.02 -0.52 -1.46", "C 1.55 0.99 0.26", "H 2.44 0.43 -0.04", "H 1.66 1.24 1.32", "H 1.54 1.92 -0.31", "H 0.89 -2.20 0.70", "H -0.88 -2.20 0.71", "H 0.01 -1.42 2.03", "C -1.54 1.00 0.29", "H -2.44 0.44 0.00", "H -1.64 1.25 1.35", "H -1.53 1.93 -0.29", "Cu -1.22 0.68 -5.14", "Cu 1.27 0.68 -5.14", "Cu 1.28 2.16 -3.14", "Cu 0.02 -1.49 -5.15", "Cu -1.26 -2.23 -3.14", "Cu -2.52 -0.03 -3.14", "Cu 1.29 -2.23 -3.14", "Cu -1.25 2.16 -3.14", "Cu 2.55 -0.03 -3.14", "Cu -2.49 -1.49 -5.16", "Cu 0.02 2.87 -5.16", "Cu 2.54 -1.49 -5.16"]}, "run_times": ["the ground state of a slab in VASP, in PBEsol and then RPBE and then r²SCAN (78 atoms): 1,158 s on 16 vCPUs (AMD EPYC).", "a core hole of a slab in VASP, in PBEsol and then RPBE and then r²SCAN, 3 runs (78 atoms): 1,441 to 2,104 s each on 16 vCPUs (AMD EPYC, Intel Xeon)."]}